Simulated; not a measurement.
{"formula": "BaSe2S", "space_group": "P-42_1m", "property": "Seebeck coefficient against doping and temperature", "of": {"carriers": "holes"}, "method": {"name": "Boltzmann equation at a constant relaxation time, on HSE06's bands with spin–orbit coupling, as our own script fitted them to its levels and r²SCAN's", "program": "The DFT code and BoltzTraP2 26.3.1", "known_error": "In our only tests with gaps over 1 eV in r²SCAN, on three oxides and TiCoSb, whose gaps reach 2.2 eV, it fell short of all 14 measured coefficients, typically by a third."}, "notes": ["BoltzTraP2 interpolated the bands from 152 k-points that symmetry leaves distinct, and misses further points near the edges by about 1 meV.", "Each mass is that of one parabolic band with as many holes and the same conductivity or Seebeck coefficient.", "The values without an axis are for grains of all orientations side by side.", "While one sign of carrier conducts, the coefficient depends on how the relaxation time changes with energy, and not on its length. The second set of values has scattering in proportion to the density of states, which in doped crystals missed measurements by more, nearly always falling short, and sometimes had the wrong sign.", "Doping only moves the Fermi level in the static crystal's bands, which is crude at 10²¹ per cm³. Phonon drag and polarons are left out, and whether the crystal can be so doped or so heated isn't calculated.", "The remaining notes are on the crystal's structure and ground state.", "The gap in r²SCAN+rVV10 is typically 20 to 30% too narrow, by our tests."], "caution": "Some of these results are doubtful; see the notes after them.", "values": {"net_doping_per_cm3": [1e+18, 1e+19, 1e+20, 1e+21], "seebeck_coefficient_microvolt_per_K": {"300 K": [587, 394, 235, 138], "600 K": [768, 570, 377, 200], "900 K": [816, 618, 420, 226]}, "seebeck_coefficient_with_scattering_by_density_of_states_microvolt_per_K": {"300 K": [449, 255, 91, 66], "600 K": [617, 420, 236, 130], "900 K": [722, 525, 332, 178]}, "seebeck_coefficient_by_axis_microvolt_per_K": {"a": {"300 K": [600, 408, 253, 150], "600 K": [784, 586, 392, 209], "900 K": [825, 627, 429, 232]}, "c": {"300 K": [556, 361, 188, 82], "600 K": [696, 498, 306, 143], "900 K": [760, 562, 365, 181]}}, "conductivity_over_relaxation_time_1e18_per_ohm_m_s": {"300 K": [0.014, 0.14, 1.3, 12], "600 K": [0.012, 0.12, 1.2, 12], "900 K": [0.012, 0.12, 1.2, 12]}, "conductivity_over_relaxation_time_by_axis_1e18_per_ohm_m_s": {"a": {"300 K": [0.015, 0.15, 1.4, 15], "600 K": [0.015, 0.15, 1.5, 16], "900 K": [0.016, 0.16, 1.6, 16]}, "c": {"300 K": [0.013, 0.13, 1.1, 5.8], "600 K": [0.0069, 0.069, 0.65, 4.9], "900 K": [0.0049, 0.049, 0.48, 4.1]}}, "undoped_seebeck_coefficient_microvolt_per_K": {"900 K": -609}, "undoped_seebeck_coefficient_with_scattering_by_density_of_states_microvolt_per_K": {"900 K": -1007}, "undoped_seebeck_coefficient_by_axis_microvolt_per_K": {"a": {"900 K": -567}, "c": {"900 K": -781}}, "undoped_conductivity_over_relaxation_time_1e18_per_ohm_m_s": {"900 K": 9.2e-05}, "undoped_conductivity_over_relaxation_time_by_axis_1e18_per_ohm_m_s": {"a": {"900 K": 0.00011}, "c": {"900 K": 5.4e-05}}, "undoped_carriers_of_each_sign_per_cm3": {"900 K": 1700000000000000.0}, "fermi_level_below_the_valence_band_top_eV": {"300 K": [-0.1, -0.04, 0.03, 0.13], "600 K": [-0.29, -0.17, -0.05, 0.1], "900 K": [-0.5, -0.32, -0.14, 0.05]}, "conductivity_mass_in_electron_masses": {"300 K": [1.9, 2.0, 2.2, 2.4], "600 K": [2.3, 2.3, 2.3, 2.3], "900 K": [2.3, 2.3, 2.4, 2.4]}, "seebeck_mass_in_electron_masses": {"300 K": [2.1, 2.1, 2.8, 5.5], "600 K": [4.2, 4.2, 4.3, 4.8], "900 K": [4.1, 4.1, 4.1, 4.0]}, "highest_power_factor_over_relaxation_time_1e10_W_per_m_K2_s": {"300 K": 23, "600 K": 49, "900 K": 61}, "doping_at_that_power_factor_per_cm3": {"300 K": 1e+21, "600 K": 1e+21, "900 K": 1e+21}, "seebeck_coefficient_at_that_power_factor_microvolt_per_K": {"300 K": 138, "600 K": 200, "900 K": 226}, "gap_of_these_bands_eV": 1.86}, "structure": {"cell": {"a": 7.139, "c": 4.301}, "sites": [["Ba", "2a", 0, 0, 0], ["Se", "4e", 0.1872, 0.6872, 0.4787], ["S", "2c", 0, 0.5, 0.1984]], "relaxed_in": "r²SCAN+rVV10", "starting_structure": "a calculated one from the Open Quantum Materials Database"}, "ground_state": {"method": "r²SCAN+rVV10", "program": "dft", "energy_above_hull_meV_per_atom": 52, "magnetic_order": "none"}, "notes_on_the_results": {"notes": ["The bands are r²SCAN's, corrected by a fit to HSE06's own levels at 50 k-points. Near the edges the fit misses a point that is left out of it by about 1 meV, on average.", "The bands have a gap of 1.86 eV, against a gap of 1.26 eV in r²SCAN with spin–orbit coupling.", "Within 0.3 eV of their top, the valence bands have maxima at Γ (one valley), at Γ (one valley, 0.13 eV lower) and at X (2 valleys, 0.21 eV lower). Valleys with a barrier of under 15 meV between them count as one.", "The undoped values hang on the gap, and the coefficient above all on the assumption that electrons and holes have the same relaxation time. At 900 K they hold only for a perfect crystal, since a real one's defects can outnumber so few carriers. At 900 K the coefficient can be tens of μV/K off, since the sums count no state over 18 kT from the Fermi level. At 300 and 600 K the gap is too wide for the sums to give them.", "The highest power factor is sought among the dopings of 10¹⁷ to 10²¹ per cm³ that give the coefficient the carriers' own sign, and leave the Fermi level within 0.5 eV of the gap. At 300, 600 and 900 K it is still rising at one of those limits."]}, "run_times": {"this_property": ["r²SCAN single point, 2 runs (8 atoms): 8 s (48 k-points) and 13 s (180 k-points) on 4 vCPUs (AMD EPYC).", "r²SCAN single point with band energies, 3 runs (8 atoms, 48 k-points): from 10 s (bands at 10 k-points) to 19 s (bands at 48 k-points) on 4 vCPUs (AMD EPYC), summing to 39 s.", "r²SCAN+SOC single point with band energies, 3 runs (8 atoms, 48 k-points): from 16 s (bands at 30 k-points) to 32 s (bands at 106 k-points) on 16 vCPUs, summing to 65 s.", "r²SCAN+SOC single point with band energies, 2 runs (8 atoms, 48 k-points): 11 s (bands at 7 k-points) and 41 s (bands at 8 k-points) on 4 vCPUs.", "Gaussian-process model of a hybrid's correction to the bands, 3 runs: 2 to 3 s each on 4 vCPUs (AMD EPYC), summing to 8 s.", "HSE06+SOC single point with band energies, 2 runs (8 atoms, 16 k-points, light settings): 89 s (bands at 24 k-points) and 1.7 min (bands at 19 k-points) on 16 vCPUs.", "BoltzTraP2, band interpolation and Boltzmann transport (8 atoms, 16 bands, 152 irreducible k-points): 9 s on 4 vCPUs (AMD EPYC).", "BoltzTraP2, band interpolation and search for valleys (8 atoms, 16 bands, 152 irreducible k-points): 4 s on 4 vCPUs (AMD EPYC).", "Together these used 77 vCPU-minutes."]}}